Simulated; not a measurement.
{"formula": "Sc2HfCo", "space_group": "Cmcm", "property": "altermagnetism and spin splitting", "method": {"name": "r²SCAN", "program": "dft", "known_error": "Its classing of a given order agreed with a second analysis for all 137 antiferromagnets in our tests, so it is as sure as the calculated order and structure."}, "notes": ["The values leave out spin–orbit coupling.", "The remaining notes are on the crystal's structure and ground state.", "r²SCAN puts the magnetic metals Cr, Fe and Co too low in energy beside many of their compounds, so one that has been made can seem unstable, most of all where that element is among its competing phases."], "caution": "The crystal's structure or ground state is in some doubt; see the notes after the results.", "values": {"is_altermagnet": false, "largest_spin_moment_within_a_sphere_μB": 0.52}, "structure": {"cell": {"a": 3.265, "b": 10.971, "c": 8.86}, "sites": [["Sc", "8f", 0, 0.1367, 0.0693], ["Hf", "4c", 0, 0.4269, 0.25], ["Co", "4c", 0, 0.7544, 0.25]], "relaxed_in": "r²SCAN", "starting_structure": "a calculated one from the Alexandria database"}, "ground_state": {"method": "r²SCAN", "program": "dft", "energy_above_hull_meV_per_atom": 90, "magnetic_order": "antiferromagnetic", "kind_of_order_is_decided_in_this_method": false}, "notes_on_the_results": {"notes": ["In the calculated order, spins are parallel out to 4.72 Å, and opposed in all of the Co–Co pairs at 5.72 Å and in none at 6.53 Å. The real crystal's pattern can be another.", "It isn't an altermagnet, since a translation takes one spin's atoms to the other's, which makes the two spins' bands the same at every k-point. None of the orders that were searched is one.", "The remaining notes are on the crystal's structure and ground state.", "The magnetic order is undecided, since the lowest states are too close to rank with confidence. DFT often gives a metal weak moments that the real one lacks, so this one's may not be real."]}}